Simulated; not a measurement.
{"formula": "Na3CeSb2S6", "space_group": "C2/m", "property": "magnetic ground state among collinear orders", "method": {"name": "r²SCAN", "program": "dft", "known_error": "On compounds of Ce, Yb and the actinides in our tests, it told rightly whether a magnet has a net moment or is an antiferromagnet in 29 of 41, and gave moments to 30 of 43 that have no magnetic order. Its competing phases and elements may have used any of our builds. Put on one zero, their energies agreed within 0.13 meV per atom in nine of ten, but about one magnetic run in fifty ended in another state."}, "notes": ["The moments are spins alone, and a site's is that within a sphere whose radius is about 0.4 of its atom's shortest bond.", "The values with spin–orbit coupling rest on a further run, with no atom moved and the spins started along c. All the others leave it out. A small change in Ce's spin doesn't show that the coupling matters little.", "r²SCAN leaves the 4f electron of trivalent Ce at the Fermi level, which can make an insulator a metal. A partly filled 4f shell has several states in r²SCAN, and a calculation can end in one that is up to 0.1 eV per atom above the lowest.", "The moment on Ce is the spin alone, without the orbital moment, which opposes the spin and is usually larger."], "caution": "Some of these results are doubtful; see the notes after them.", "values": {"magnetic_order": "ferromagnetic", "kind_of_order_is_decided_in_this_method": false, "net_moment_μB_per_formula_unit": 1.0, "magnetisation_T": 0.041, "site_moments_μB": {"Ce": 1.0}, "with_spin_orbit": {"sizes_of_spin_moments_μB": {"Ce": 0.99}, "net_spin_moment_μB_per_formula_unit": 0.99}, "without_it_on_the_same_k_points": {"sizes_of_spin_moments_μB": {"Ce": 1.0}, "net_spin_moment_μB_per_formula_unit": 1.0}, "list_of_orders": [{"order": "spins opposed in 2/3 of the Ce–Ce pairs at 7.00 Å and all at 7.05 Å", "energy_meV_per_magnetic_atom": -67}, {"order": "spins opposed in 2/3 of the Ce–Ce pairs at 7.00 Å and none at 7.05 Å", "energy_meV_per_magnetic_atom": -0.5}, {"order": "spins opposed in none of the Ce–Ce pairs at 7.00 Å and all at 7.05 Å", "energy_meV_per_magnetic_atom": 0.0}, {"order": "parallel spins", "energy_meV_per_magnetic_atom": 0}]}, "structure": {"cell": {"a": 7, "b": 12.13, "c": 7.047, "beta": 109.31}, "sites": [["Na", "2a", 0, 0, 0], ["Na", "4g", 0, 0.3311, 0], ["Ce", "2d", 0, 0.5, 0.5], ["Sb", "4h", 0, 0.1668, 0.5], ["S", "4i", 0.2361, 0, 0.7344], ["S", "8j", 0.2482, 0.3289, 0.7323]], "relaxed_in": "r²SCAN", "starting_structure": "a calculated one from the Alexandria database"}, "ground_state": {"method": "r²SCAN", "program": "dft", "energy_above_hull_meV_per_atom": 39}, "notes_on_the_results": {"notes": ["By their coarse meshes of k-points, the list's energies can be several meV off.", "The magnetic order is undecided, since the lowest states are too close to rank with confidence. One of them has opposed spins and no net moment, and the values are for another.", "This is the lowest state found from eight collinear starts. The list's distances and energies, per Ce, are from rougher runs with fewer k-points, on the structure relaxed from parallel spins. With the full k-points, and relaxed only where that promised a gain, the best other state lies 0.2 meV per Ce higher. The list leaves out further states, from −0.5 up.", "The rougher runs and the final ones disagree by far more than their k-points explain, so they probably reached different fillings of the orbitals. So the differences from parallel spins in the list aren't couplings of the spins, and the order is in doubt.", "Beside the open 4f shell of trivalent Ce, the gap in r²SCAN usually opens at the 4f levels, and one of this size was typically a third of HSE06's in our tests."]}}